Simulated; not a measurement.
{"formula": "PtGaSb", "space_group": "F-43m", "property": "Mössbauer parameters", "of": {"nucleus": "121Sb"}, "method": {"name": "r²SCAN", "program": "dft", "known_error": "In our tests its isomer shifts missed 16 measured ones by 0.5 mm/s on average, and its quadrupole couplings missed 83 measured ones of various elements, three of them Sb's, by 10% in the median."}, "notes": ["The parameters are for atoms at rest. Velocities are for the γ ray of 37.13 keV.", "The isomer shift is against InSb, from the density at the nucleus by a straight line that is fitted to the measured shifts of 16 sites. In our tests that line put InSb itself at +0.47 mm/s, and not at zero. How well it ranks similar crystals hasn't been tested.", "The values leave out spin–orbit coupling."], "structure": {"cell": {"a": 6.26}, "sites": [["Pt", "4a", 0, 0, 0], ["Ga", "4c", 0.25, 0.25, 0.25], ["Sb", "4d", 0.75, 0.75, 0.75]], "relaxed_in": "r²SCAN", "starting_structure": "a calculated one from the Open Quantum Materials Database"}, "values": {"sites": {"Sb": {"isomer_shift_mm_per_s": -0.59, "quadrupole_coupling_mm_per_s": 0}}}, "ground_state": {"method": "r²SCAN", "program": "dft", "energy_above_hull_meV_per_atom": 139, "magnetic_order": "none"}, "notes_on_the_results": {"notes": ["By Löwdin's projections, Sb's valence shell holds 1.58 s and 3.14 p electrons. These counts move charge from anions to cations, so they compare only between sites with like neighbours, and to about 0.03 electron. In a few test crystals an s electron was worth about −19 mm/s of shift, and a p electron +1."]}, "run_times": {"this_property": ["r²SCAN single point with electric field gradients, 2 runs (3 atoms): 16 s (19×19×19 k-mesh) and 22 s (25×25×25 k-mesh) on 4 vCPUs.", "r²SCAN single point (3 atoms, 15×15×15 k-mesh): 7 s on 4 vCPUs (AMD EPYC).", "Together these used 3.0 vCPU-minutes."]}}